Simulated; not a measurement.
{"formula": "V2WFe", "space_group": "P4/mmm", "property": "optical response and colour of a metal", "method": {"name": "r²SCAN", "program": "dft", "known_error": "In our tests on 21 metals, its reflectance near 633 nm missed the measured one by 4 percentage points in the median, but by 19 to 28 in copper, TiN and AuAl₂, and in an earlier test by 38 in VN."}, "notes": ["The spectrum is that of independent particles, without local fields or spin–orbit coupling. The free electrons' damping isn't calculated, but taken as 0.1 eV. The transitions between bands are smeared by 0.1 eV, and their lifetimes, which would smooth peaks and dips, are left out.", "A reflectance is a flat surface's at normal incidence, and the colour is that of its mirror reflection in daylight. They and ε are means over polarisations. The film is free-standing and has that mean ε, and the sunlight is AM1.5G. The sphere is far smaller than the wavelength, and a value for a range is a mean over photon energy.", "These are the figures of the magnetic order that is given, and can change much with that order. The plasma energy and colour can be far off if the moments are false.", "The lowest plasmon is taken as the first energy at which ε₁ rises through zero with an ε₂ under 2, or under 5 if that zero is sharp. The strongest peak of energy loss can lie far higher. Over 8 eV ε₁ often grazes zero, so the plasmon can be many eV wide, and another zero could have counted. Its energy hasn't been tested against measurement.", "The remaining notes are on the crystal's structure and ground state.", "r²SCAN puts the magnetic metals Cr, Fe and Co too low in energy beside many of their compounds, so one that has been made can seem unstable, most of all where that element is among its competing phases.", "r²SCAN can give a metal moments that are too large, or that the real one lacks, and can choose the wrong order."], "structure": {"cell": {"a": 3.028, "c": 5.923}, "sites": [["V", "2g", 0, 0, 0.2564], ["W", "1c", 0.5, 0.5, 0], ["Fe", "1d", 0.5, 0.5, 0.5]], "relaxed_in": "r²SCAN", "starting_structure": "a calculated one from the Alexandria database"}, "values": {"unscreened_plasma_energy_of_free_electrons_eV": 5.05, "least_unscreened_plasma_energy_over_polarisations_eV": 4.97, "polarisation_of_plasmon_and_onset": "none, as they are those of the mean ε", "lowest_plasmon_eV": 15.89, "interband_onset_eV": null, "reflectance_percent": {"450 nm": 57, "550 nm": 60, "633 nm": 61, "650 nm": 61}, "permittivity_at_633_nm": {"ε1": 1.2, "ε2": 33}, "interband_ε2": {"0.5 eV": 47, "0.75 eV": 43, "1 eV": 41, "1.25 eV": 33, "1.5 eV": 32, "2 eV": 32, "3 eV": 20, "5 eV": 14}, "colour_CIELAB": {"L*": 82, "a*": 0, "b*": 2, "C*": 2}, "sunlight_absorbed_by_an_opaque_piece_percent": 38, "daylight_through_a_10_nm_film_percent": 14, "width_of_hyperbolic_range_eV": 0.0, "absorption_of_a_small_sphere_in_water_um2_per_um3": {"400 to 700 nm": 10, "700 to 1350 nm": 3.8}, "mean_interband_ε2_from_800_to_2500_nm": 39}, "ground_state": {"method": "r²SCAN", "program": "dft", "energy_above_hull_meV_per_atom": 54, "magnetic_order": "ferrimagnetic"}, "notes_on_the_results": {"notes": ["The free electrons' plasma energy is 5.05 eV (5.1 across c and 5.0 along c). The mean ε₁ first rises through zero at 1.21 eV, but with an ε₂ of 36 that is too damped to count as a plasmon. The lowest zero that is sharp, or has little loss, is the plasmon at 15.89 eV.", "The mean ε₂ of the transitions between bands is already over 1 at 0.3 eV, the lowest energy that is looked at, so no onset is given. A clear window, in which it stays under 1 just above the plasmon, is looked for only where the plasmon lies under 5 eV.", "At 633 nm, by axis, ε is 2.2 + 34i across c and −0.94 + 32i along c.", "The absorption of a small sphere of it in water has no strong, clear peak between 0.5 and 5 eV, but rises to 37 μm² per μm³ by 5 eV. The sphere's plasmon needs ε₁ near −3.5 and a small ε₂.", "From 2.11 eV to 3.57 eV, ε₁ is negative for one polarisation and positive for another, and that is the widest of several such stretches. But to count as hyperbolic it has to be larger in size than ε₂ in both, and no such range is 0.05 eV wide. Within that stretch it comes nearest at 2.52 eV, where ε is −3.0 + 25i across c and 1.8 + 24i along c."]}, "run_times": {"this_property": ["r²SCAN single point with independent-particle optics (4 atoms, 3,872 k-points, 968-point k-mesh for the optics, 68 bands, k·p interpolation between the k-points, spin-polarised): 76 s on 4 vCPUs (AMD EPYC)."]}}